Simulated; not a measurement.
{"formula": "LaPt2", "space_group": "Fd-3m", "property": "relaxed structure and ground state", "method": {"name": "vdW-DF3-opt2", "program": "VASP 6.6.1", "in_general": "The crystal is relaxed with density functional theory in VASP, a plane-wave PAW code, using vdW-DF3-opt2, a nonlocal van der Waals functional, with spin. DFT starts from a learned potential's guess (PET-MAD or PET-OMat) where that lies near the starting structure, and from the starting structure too where the guess goes far. A few collinear magnetic orders are tried wherever a moment survives, and the relaxation keeps the starting symmetry unless such an order lowers it. All this is at 0 K, for perfectly ordered crystals, without zero-point energy, spin–orbit coupling or a Hubbard U. VASP gives the energies, forces and stresses, and our own optimiser moves the atoms and the cell, with the stress corrected for the finite cutoff."}, "values": {"volume_Å3_per_atom": 19.79, "density_g_per_cm3": 14.8, "formation_energy_eV_per_atom": -1.101, "band_gap_eV": 0.0, "magnetic_order": "none"}, "structure": {"origin_choice": 2, "cell": {"a": 7.802}, "sites": [["La", "8a", 0.125, 0.125, 0.125], ["Pt", "16d", 0.5, 0.5, 0.5]], "relaxed_in": "vdW-DF3-opt2", "starting_structure": "a measured one from the Crystallography Open Database", "before_relaxation": {"space_group": "Fd-3m", "origin_choice": 2, "cell": {"a": 7.781}, "sites": [["La", "8a", 0.125, 0.125, 0.125], ["Pt", "16d", 0.5, 0.5, 0.5]]}}, "measured": ["Measured at an unlisted temperature: a = 7.781 Å (Erdmann and Keller, Journal of Solid State Chemistry 7, 40, 1973; COD 1523578). The relaxed volume is 0.8% larger."], "notes_on_the_results": {"notes": ["Relaxed LaPt₂: space group Fd-3m, 6 atoms in the primitive cell, 19.79 Å³ per atom, 14.80 g/cm³", "Neighbours: La has 12 Pt at 3.23 Å and 4 La at 3.38 Å. Pt has 6 Pt at 2.76 Å and 6 La at 3.23 Å [icosahedron].", "Formation energy: −1.101 eV per atom, from double hcp La (space group P6_3/mmc) and fcc Pt (space group Fm-3m).", "Magnetism: no moments. No lower state came from starting with parallel spins.", "Band gap (vdW-DF3-opt2): none, so it is a metal. The density of states at the Fermi level, averaged over about 0.1 eV, is 0.32 per eV per atom."]}, "run_times": {"this_calculation": ["VASP, vdW-DF3-opt2 single point, 4 runs (6 atoms): from 29 s (4×4×4 k-mesh, spin-polarised, light settings) to 76 s (6×6×6 k-mesh, spin-polarised, light settings) on 16 vCPUs, summing to 3.4 min.", "The learned potential PET-OMat, finite-difference Hessian to precondition DFT's relaxation (6 atoms): 8 s on 4 vCPUs (AMD EPYC).", "VASP, vdW-DF3-opt2 relaxation (6 atoms, 6×6×6 k-mesh, 3 steps): 71 s on 16 vCPUs (AMD EPYC).", "VASP, vdW-DF3-opt2 single point with band energies (6 atoms, 7×7×7 k-mesh, bands at 45 k-points): 90 s on 16 vCPUs (AMD EPYC).", "Together these used 98 vCPU-minutes."]}}